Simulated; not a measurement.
{"formula": "SrPd6Al4", "space_group": "P-6m2", "property": "relaxed structure and formation energy", "method": {"name": "r²SCAN", "program": "dft", "known_error": "On alloys and other crystals with few anions or none in our tests, it missed measured formation enthalpies by 0.05 eV per atom and volumes by 1.5% on average. Its competing phases and elements may have used one too. Put on one zero, their energies agreed within 0.13 meV per atom in nine of ten, but about one magnetic run in fifty ended in another state."}, "notes": ["A learned potential took the relaxation's first steps, and DFT finished it. No distortion of lower symmetry was looked for, except any that an order of spins or orbitals brings, so the crystal may be unstable against one.", "The hull is built from a list of measured and predicted phases of these elements, in the same method. Most of those were relaxed by a learned potential and then loosely by DFT, which in a few left the potential's cell as it was.", "In our tests the cohesive energies of 22 transition metals missed by 0.4 eV per atom on average, and a compound carries its elements' errors in proportion.", "The states at the Fermi level are averaged over about 0.1 eV.", "A label such as Pd1 counts that element's sites, in the structure's order.", "The formation energy is relative to fcc Sr (ferromagnetic in r²SCAN, unlike the real metal; the moments lower that metal by about 8 meV per Sr atom), fcc Pd (ferromagnetic in r²SCAN, unlike the real metal; the moments lower that metal by about 10 meV per Pd atom) and fcc Al.", "Our list of phases has no other structure of this formula, so none was compared."], "values": {"formation_energy_eV_per_atom": -0.831, "energy_above_hull_meV_per_atom": 31, "cohesive_energy_eV_per_atom": 4.54, "band_gap_eV": 0.0, "states_at_fermi_level_per_eV_per_atom": 0.37, "unenhanced_sommerfeld_coefficient_mJ_per_K2_per_mol_of_atoms": 0.88, "density_g_per_cm3": 7.59, "volume_Å3_per_atom": 16.59, "magnetic_order": "none", "dimensions_of_bonding": 3, "is_polar": false, "nearest_neighbours_Å": {"Pd–Al": 2.52, "Sr–Pd": 3.22}, "neighbours": {"Sr": "12 Pd (6 at 3.22 and 6 at 3.67 Å) and 6 Al at 3.26 Å", "Pd1": "5 Al (1 at 2.52 and 4 at 2.58 Å), 6 Pd (2 at 2.94 and 4 at 2.97 Å) and 2 Sr at 3.67 Å", "Pd2": "4 Al (2 at 2.57 and 2 at 2.59 Å), 6 Pd (2 at 2.89 and 4 at 2.97 Å) and 2 Sr at 3.22 Å [distorted cuboctahedron]", "Al1": "9 Pd (3 at 2.52 and 6 at 2.59 Å) [tricapped trigonal prism]", "Al2": "6 Pd (2 at 2.57 and 4 at 2.58 Å), 2 Al at 2.82 Å and 2 Sr at 3.26 Å"}, "shortest_distances_of_other_pairs_Å": {"Sr–Sr": 3.95}, "lowest_mixture_of_other_formulas": [{"formula": "SrPd3Al2", "space_group": "P6/mmm", "share_of_atoms": 0.545, "formation_energy_eV_per_atom": -0.858, "structure_is_by_analogy": true}, {"formula": "Pd5Al3", "space_group": "Pbam", "share_of_atoms": 0.364, "formation_energy_eV_per_atom": -0.853, "structure_is_from": "the Materials Project"}, {"formula": "PdAl", "space_group": "P2_13", "share_of_atoms": 0.091, "formation_energy_eV_per_atom": -0.926, "structure_is_from": "the Materials Project"}], "energy_above_that_mixture_meV_per_atom": 31}, "structure": {"cell": {"a": 7.301, "c": 3.953}, "sites": [["Sr", "1a", 0, 0, 0], ["Pd", "3j", 0.5323, 0.4677, 0], ["Pd", "3k", 0.2013, 0.7987, 0.5], ["Al", "1c", "1/3", "2/3", 0], ["Al", "3k", 0.7953, 0.2047, 0.5]], "relaxed_in": "r²SCAN", "before_relaxation": {"source": "a calculated one from the Alexandria database", "space_group": "P-6m2", "cell": {"a": 7.379, "c": 3.96}, "sites": [["Sr", "1a", 0, 0, 0], ["Pd", "3j", 0.533, 0.467, 0], ["Pd", "3k", 0.2011, 0.7989, 0.5], ["Al", "1c", "1/3", "2/3", 0], ["Al", "3k", 0.7966, 0.2034, 0.5]]}}, "notes_on_the_results": {"notes": ["The relaxed crystal is itself among the listed phases, one from Alexandria.", "No lower state came from starting with parallel spins."]}, "run_times": {"relaxation_and_ground_state": ["The learned potential PET-MAD, first guess at the structure, which DFT may not use (11 atoms): 17 s on 4 vCPUs (Intel Xeon).", "r²SCAN single point, 5 runs (11 atoms): from 13 s (225 k-points, light settings) to 25 s (637 k-points) on 4 vCPUs (AMD EPYC), summing to 1.7 min.", "r²SCAN relaxation (11 atoms, 250 k-points, 5 steps): 10 s on 16 vCPUs (AMD EPYC).", "r²SCAN single point with band energies (11 atoms, 360 k-points, bands at 128 k-points): 17 s on 16 vCPUs (AMD EPYC).", "Together these used 15 vCPU-minutes."]}}